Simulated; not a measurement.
{"property": "hyperfine couplings of a paramagnetic defect, as ESR and ENDOR would see them", "host": "SiGe, ordered as zinc blende (the real alloy is random)", "formula": "SiGe", "defect": "a vacancy of Si next to an interstitial H", "symbol": "v_Si–H_i", "charge": -2, "spin_S": "1/2", "method": "Every coupling is calculated by DFT, and not measured, in the plane-wave PAW program VASP 6.6.1 (a patched build), with the tensors as in Szász, Hornos, Marsman and Gali (Phys. Rev. B 88, 075202). Each is under its method's name: the screened hybrid HSE06; DD-PBE0, an unscreened hybrid with a share of 1/ε∞ = 0.081 of exact exchange (with ε∞ from HSE06 in our DFT code); the meta-GGA r²SCAN; or the GGA PBEsol. With less exact exchange a trapped carrier tends to spread further. The cell has 216 sites, on r²SCAN's lattice from our DFT code, with the Γ point alone, a cutoff of 400 eV and the PAW files Ge_GW, H and Si_GW. The starting structure and the spin came from an earlier search over sites, shapes and spins, in r²SCAN and HSE06 in our DFT code. HSE06 relaxed it at that spin, aiming at forces under 0.05 eV/Å. Each method was then made self-consistent at that one structure and spin, from HSE06's orbitals. To show the one k-point's error, which is probably smaller in the hybrids, PBEsol was also run on a 2×2×2 Monkhorst–Pack mesh. It leaves out the frozen core's polarisation at Ge and Si. No quadrupole coupling is given for Ge, as the field gradient there depends too much on the PAW file or on spin–orbit coupling. The calculation is scalar-relativistic, with no spin–orbit coupling, and so has no g shift and no orbital term. It has no vibrations either. Nuclear spins, moments and abundances are from EasySpin's table, after Stone (IAEA INDC(NDS)-0658 and 0650).", "lab_check": "For nuclei other than transition-metal guests' own, the method passed its check against 73 measured couplings of 45 centres: HSE06's median error in a coupling's size was 7%, with 65 within 30%. DD-PBE0's was 7%, r²SCAN's 10% and PBEsol's 19%. HSE06's median error in 16 measured quadrupole couplings' sizes was 8%, and 58 of 71 centres had the point group of their source's model. Signs weren't checked, and many of the measured values were read from abstracts or from others' tables. Another 8 measured centres have no finished calculation.", "known_error": "In tests in HSE06 on a few centres, the largest coupling of the atom with the most spin changed by up to 7% in a cell twice as large (5 centres, in SiC, AlN, Si₃N₄ and HfO₂), by up to 3% with a higher cutoff and finer grids (9 centres), and by under 1% when relaxed further (10). In the first two of those tests, weaker couplings changed by up to 11% and 6%. All of those were at the Γ point. For five more centres in smaller cells of InGaZnO₄, In₂O₃ and ZnO, three of them at a mean-value point, the higher cutoff and finer grids changed none by over 4%. In narrower gaps the spin reaches further, and the errors are larger: for Se⁺ in Si, in PBEsol, 512 sites on a mesh changed the nearest Si's coupling by about 20%, and a weaker one by over a factor of two. Each PAW file was tested on a few small radicals or free ions, against all-electron X2C in PySCF in the same functional, with the coupling's operator by our own code. Each isotope below has VASP's error in a for the worst test with s-like spin, and for the worst with pure p or d spin, whose a comes from polarisation alone, where there was such a test. Those errors are percentages of the all-electron HSE06 value, and a positive one lies on the side away from zero. With p or d spin, much of r²SCAN's and PBEsol's difference from HSE06 in a is this error in the core's treatment, so b and the atoms' spins compare the functionals more fairly. The field gradients weren't tested in that way. Quadrupole couplings of B, Zn, Ga, Ge and In may be somewhat off. Searching 61 defects again, with three times the random moves, found a lower state at 7 of their 183 stable charges (4%).", "definitions": "Couplings are for H = S·A·I, with the state's whole spin S, and include the sign of the isotope's magnetic moment. The isotropic part a is the contact term. The axial part b is half of the dipolar principal value of largest size, so an axial tensor has a + 2b along its axis and a − b across it. At g = 2, 28.0 MHz splits a line by 1 mT. Vzz is the electric field gradient's principal value of largest size, and η is |Vxx − Vyy|/|Vzz|. In the methods other than HSE06, b and Vzz are from the principal values whose axes lie nearest to HSE06's. An atom's spin is the net spin, in electrons, of all the space that is nearer to it than to any other atom, so a vacancy's is shared among its neighbours. The parts by angular momentum are those within its PAW sphere, which misses much of a diffuse orbital and can take in some of a neighbour's. Places are in Å from the defect's middle. They and the axes are in the Cartesian frame of the primitive cell below. A small v is a vacancy.", "structure_in_HSE06": {"in_words": "One H lies between the sites, with 1 Ge at 1.54 Å. A 4-fold site of Si is empty, 1.02 Å from the H.", "atoms_as_element_x_y_z_spin": ["H 0.34 0.27 -0.27 0.03", "Ge 1.14 1.20 -1.20 0.00", "Ge 0.81 -1.47 1.47 0.01", "Ge -1.64 0.87 1.44 0.20", "Ge -1.65 -1.45 -0.88 0.20", "Si 2.48 -0.26 -2.53 0.00", "Si 2.47 2.53 0.26 0.00", "Si -0.34 2.52 -2.52 0.00"]}, "spin_on_all_atoms_by_element": {"HSE06": {"Ge": 0.6, "H": 0.03, "Si": 0.36}, "DD-PBE0": {"Ge": 0.58, "H": 0.03, "Si": 0.39}, "r²SCAN": {"Ge": 0.59, "H": 0.03, "Si": 0.38}, "PBEsol": {"Ge": 0.55, "H": 0.02, "Si": 0.43}, "PBEsol on the mesh": {"Ge": 0.57, "H": 0.03, "Si": 0.4}}, "isotopes": {"¹H": {"I": "1/2", "γ/2π_MHz/T": 42.577, "natural_abundance_percent": 99.9885, "tests_on_radicals": {"with s-like spin": {"all_electron_a_in_HSE06_MHz": 1440, "VASP's_error_percent": {"HSE06": 0, "r²SCAN": 1, "PBEsol": 0}}}}, "⁷³Ge": {"I": "9/2", "γ/2π_MHz/T": -1.49, "Q_barn": -0.19, "natural_abundance_percent": 7.73, "tests_on_radicals": {"with s-like spin": {"all_electron_a_in_HSE06_MHz": -209, "VASP's_error_percent": {"HSE06": 1, "r²SCAN": -2, "PBEsol": 1}}, "with pure p spin": {"all_electron_a_in_HSE06_MHz": -60.2, "VASP's_error_percent": {"HSE06": -3, "r²SCAN": -14, "PBEsol": 0}}, "VASP's_error_in_b_in_HSE06_percent": 1}}, "²⁹Si": {"I": "1/2", "γ/2π_MHz/T": -8.465, "natural_abundance_percent": 4.6832, "tests_on_radicals": {"with s-like spin": {"all_electron_a_in_HSE06_MHz": -416, "VASP's_error_percent": {"HSE06": 1, "r²SCAN": -5, "PBEsol": 2}}, "with pure p spin": {"all_electron_a_in_HSE06_MHz": -145, "VASP's_error_percent": {"HSE06": 3, "r²SCAN": -15, "PBEsol": 8}}, "VASP's_error_in_b_in_HSE06_percent": -1}}}, "about_the_shells": "No symmetry was imposed on the runs. The approximate point group has those of the crystal's operations that keep the nearby atoms within 0.07 Å (0.2 Å in a flexible network, if its bonds match), and the main spins and their couplings within 15%, in HSE06 or on a mesh if one was run. Spins and tensors are averaged over it, since the supercell and its k-point often have less symmetry than the defect. Where they split like nuclei by more than that, the group found is too low. A shell is the nuclei of one element that lie about as far from the defect's middle and whose principal values match within about 5% of the largest, by symmetry or by chance. Its values are their mean, and its place, neighbours and axis are those of one of them. Only the defect's own atoms, those with the most spin and the most strongly coupled are given, and none that lies nearly as close to the defect's image in the next cell. The values are for one frozen structure, whose spin can be gathered on fewer atoms than ESR finds. A real centre that hops or tunnels between like distortions shows their average, and one on another of the host's sites may differ.", "approximate_point_group": "Cs", "shells": [{"nucleus": "¹H", "count": 1, "role": "the defect's own", "place_Å": "0.34 0.27 -0.27", "from_the_nearest_atom_with_the_most_spin_Å": 2.69, "neighbours": "1 Ge at 1.54 Å", "spin_on_each_atom": {"HSE06": 0.033, "DD-PBE0": 0.028, "r²SCAN": 0.029, "PBEsol": 0.022, "PBEsol on the mesh": 0.028}, "isotropic_a_MHz": {"HSE06": -0.88, "DD-PBE0": -1.05, "r²SCAN": 0.03, "PBEsol": -0.78, "PBEsol on the mesh": -0.85}, "axial_b_MHz": {"HSE06": -1.81, "DD-PBE0": -1.56, "r²SCAN": -1.68, "PBEsol": -1.23, "PBEsol on the mesh": -0.91}, "principal_values_in_HSE06_MHz": [-4.51, 1.1, 0.75], "axis_of_b_in_HSE06": "-0.42 0.64 -0.64"}, {"nucleus": "⁷³Ge", "count": 2, "role": "the one with the most spin in HSE06", "place_Å": "-1.64 0.87 1.44", "neighbours": "3 Si at 2.41 to 2.47 Å and 1 H at 2.69 Å", "spin_on_each_atom": {"HSE06": 0.201, "DD-PBE0": 0.175, "r²SCAN": 0.188, "PBEsol": 0.143, "PBEsol on the mesh": 0.144}, "spin_in_its_sphere_in_HSE06": {"s": 0.054, "p": 0.084}, "isotropic_a_MHz": {"HSE06": -200, "DD-PBE0": -173, "r²SCAN": -184, "PBEsol": -147, "PBEsol on the mesh": -129}, "axial_b_MHz": {"HSE06": -8.82, "DD-PBE0": -7.49, "r²SCAN": -8.42, "PBEsol": -5.87, "PBEsol on the mesh": -6.03}, "principal_values_in_HSE06_MHz": [-217, -192, -190], "axis_of_b_in_HSE06": "-0.58 0.57 0.59"}, {"nucleus": "²⁹Si", "count": 2, "place_Å": "-0.38 -2.94 -2.38", "from_the_nearest_atom_with_the_most_spin_Å": 2.47, "neighbours": "4 Ge at 2.41 to 2.47 Å", "spin_on_each_atom": {"HSE06": 0.069, "DD-PBE0": 0.065, "r²SCAN": 0.067, "PBEsol": 0.057, "PBEsol on the mesh": 0.051}, "spin_in_its_sphere_in_HSE06": {"s": 0.006, "p": 0.021, "d": 0.002}, "isotropic_a_MHz": {"HSE06": -55.2, "DD-PBE0": -47.2, "r²SCAN": -56.8, "PBEsol": -38.5, "PBEsol on the mesh": -42.1}, "axial_b_MHz": {"HSE06": -7.13, "DD-PBE0": -6.6, "r²SCAN": -6.91, "PBEsol": -5.83, "PBEsol on the mesh": -4.77}, "principal_values_in_HSE06_MHz": [-69.5, -49.1, -47.0], "axis_of_b_in_HSE06": "0.59 -0.57 -0.57"}, {"nucleus": "²⁹Si", "count": 2, "place_Å": "-0.35 -5.79 -5.25", "from_the_nearest_atom_with_the_most_spin_Å": 6.3, "neighbours": "4 Ge at 2.40 to 2.42 Å", "spin_on_each_atom": {"HSE06": 0.018, "DD-PBE0": 0.017, "r²SCAN": 0.018, "PBEsol": 0.015, "PBEsol on the mesh": 0.015}, "spin_in_its_sphere_in_HSE06": {"s": 0.001, "p": 0.007}, "isotropic_a_MHz": {"HSE06": -11.5, "DD-PBE0": -10.8, "r²SCAN": -14.4, "PBEsol": -10.4, "PBEsol on the mesh": -12.5}, "axial_b_MHz": {"HSE06": -2.3, "DD-PBE0": -2.29, "r²SCAN": -2.36, "PBEsol": -1.96, "PBEsol on the mesh": -1.59}, "principal_values_in_HSE06_MHz": [-16.1, -9.33, -9.01], "axis_of_b_in_HSE06": "-0.42 0.64 0.64"}, {"nucleus": "⁷³Ge", "count": 2, "place_Å": "-1.71 3.83 4.37", "from_the_nearest_atom_with_the_most_spin_Å": 4.17, "neighbours": "4 Si at 2.41 to 2.43 Å", "spin_on_each_atom": {"HSE06": 0.031, "DD-PBE0": 0.029, "r²SCAN": 0.03, "PBEsol": 0.025, "PBEsol on the mesh": 0.025}, "spin_in_its_sphere_in_HSE06": {"s": 0.003, "p": 0.015, "d": 0.001}, "isotropic_a_MHz": {"PBEsol": -5.72, "PBEsol on the mesh": -9.58}, "axial_b_MHz": {"HSE06": -1.77, "DD-PBE0": -1.65, "r²SCAN": -1.74, "PBEsol": -1.45, "PBEsol on the mesh": -1.31}, "principal_values_in_HSE06_MHz": [-15.0, -9.83, -9.49], "axis_of_b_in_HSE06": "-0.53 0.60 0.60"}, {"nucleus": "²⁹Si", "count": 2, "caution": "Some of these results are doubtful; see the notes after them.", "place_Å": "2.37 -2.98 0.36", "from_the_nearest_atom_with_the_most_spin_Å": 4.47, "neighbours": "4 Ge at 2.40 to 2.43 Å", "spin_on_each_atom": {"HSE06": 0.01, "DD-PBE0": 0.011, "r²SCAN": 0.012, "PBEsol": 0.011, "PBEsol on the mesh": 0.017}, "spin_in_its_sphere_in_HSE06": {"s": 0.001, "p": 0.004}, "isotropic_a_MHz": {"HSE06": -8.5, "DD-PBE0": -7.32, "r²SCAN": -10.8, "PBEsol": -6.19, "PBEsol on the mesh": -12.2}, "axial_b_MHz": {"HSE06": -1.57, "DD-PBE0": -1.67, "r²SCAN": -1.71, "PBEsol": -1.67, "PBEsol on the mesh": -2.03}, "principal_values_in_HSE06_MHz": [-11.6, -6.96, -6.89], "axis_of_b_in_HSE06": "-0.52 0.67 0.52", "notes_on_the_results": {"caution": ["Between the one k-point and the mesh, PBEsol differs by over a third in this shell's largest hyperfine coupling, so every method is rough there."]}}, {"nucleus": "²⁹Si", "count": 2, "place_Å": "-5.88 -5.81 0.27", "from_the_nearest_atom_with_the_most_spin_Å": 6.19, "neighbours": "4 Ge at 2.40 Å", "spin_on_each_atom": {"HSE06": 0.008, "DD-PBE0": 0.009, "r²SCAN": 0.009, "PBEsol": 0.009, "PBEsol on the mesh": 0.008}, "spin_in_its_sphere_in_HSE06": {"s": 0.001, "p": 0.003}, "isotropic_a_MHz": {"HSE06": -6.81, "DD-PBE0": -7.38, "r²SCAN": -7.83, "PBEsol": -7.37, "PBEsol on the mesh": -6.02}, "axial_b_MHz": {"HSE06": -0.97, "DD-PBE0": -0.97, "r²SCAN": -0.97, "PBEsol": -0.84, "PBEsol on the mesh": -0.82}, "principal_values_in_HSE06_MHz": [-8.76, -5.98, -5.69], "axis_of_b_in_HSE06": "0.62 0.57 -0.54"}, {"nucleus": "²⁹Si", "count": 2, "place_Å": "-5.89 5.27 0.27", "from_the_nearest_atom_with_the_most_spin_Å": 6.22, "neighbours": "4 Ge at 2.40 Å", "spin_on_each_atom": {"HSE06": 0.008, "DD-PBE0": 0.009, "r²SCAN": 0.009, "PBEsol": 0.009, "PBEsol on the mesh": 0.009}, "spin_in_its_sphere_in_HSE06": {"s": 0.001, "p": 0.003}, "isotropic_a_MHz": {"HSE06": -6.47, "DD-PBE0": -7.02, "r²SCAN": -7.46, "PBEsol": -7.18, "PBEsol on the mesh": -5.47}, "axial_b_MHz": {"HSE06": -0.98, "DD-PBE0": -0.99, "r²SCAN": -0.98, "PBEsol": -0.88, "PBEsol on the mesh": -1.03}, "principal_values_in_HSE06_MHz": [-8.44, -5.63, -5.34], "axis_of_b_in_HSE06": "0.61 -0.57 0.55"}], "agreement_between_methods": {"about": "Each is against HSE06. The overlap is 1 − Σ|s − s′|/Σ(|s| + |s′|) over all atoms, and is 1 where their spins are the same. The counts and the mean are over the shells above that have a principal value of 5 MHz or more in HSE06, and the mean is of the changes' sizes, in the principal value whose axis lies nearest to that of HSE06's largest.", "DD-PBE0": {"overlap_of_the_atoms'_spins": 0.93, "shells_with_the_same_sign_of_a": "7 of 7", "same_strongest_shell": true, "mean_change_in_the_largest_principal_value_percent": 10}, "r²SCAN": {"overlap_of_the_atoms'_spins": 0.95, "shells_with_the_same_sign_of_a": "7 of 7", "same_strongest_shell": true, "mean_change_in_the_largest_principal_value_percent": 11}, "PBEsol": {"overlap_of_the_atoms'_spins": 0.83, "shells_with_the_same_sign_of_a": "7 of 7", "same_strongest_shell": true, "mean_change_in_the_largest_principal_value_percent": 19}}, "host_crystal": {"space_group": "F-43m", "primitive_cell_Å": ["2.7734 -2.7734 0.0000", "-2.7734 0.0000 -2.7734", "2.7734 2.7734 0.0000"], "supercell_matrix": [[3, 6, 3], [3, 0, 3], [3, 0, -3]], "nearest_image_Å": 16.6}, "run_times": ["a rough start in PBEsol or PBEsol+U, an HSE06 relaxation, and the couplings in HSE06 and then in the three other methods, and in PBEsol on a mesh, in VASP (216 atoms): 5,288 s on 32 vCPUs (Intel Xeon)."]}